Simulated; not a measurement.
{"formula": "Cu2CdSiSe4", "space_group": "Pmn2_1", "property": "spontaneous polarisation and its reversal", "method": {"name": "r²SCAN, with a search for a non-polar structure from which the Berry phase could be followed, at 0 K", "program": "The DFT code, with our own scripts for that search"}, "notes": ["The reference was relaxed with its symmetry held, and is given with its own axes, origin and order of sites.", "The remaining notes are on the crystal's structure and ground state.", "r²SCAN puts Cu's and Ag's filled d levels too high, so such a compound's gap is typically 0.6 to 1.1 eV too narrow, and can close."], "caution": "Some of these results are doubtful; see the notes after them.", "structure": {"cell": {"a": 8.015, "b": 6.81, "c": 6.569}, "sites": [["Cu", "4b", 0.2522, 0.1757, 0], ["Cd", "2a", 0, 0.6513, 0.0053], ["Si", "2a", 0, 0.3217, 0.5074], ["Se", "2a", 0, 0.2924, 0.1577], ["Se", "2a", 0, 0.6473, 0.6004], ["Se", "4b", 0.2277, 0.1571, 0.635]], "relaxed_in": "r²SCAN", "starting_structure": "a calculated one from the Materials Project"}, "values": {"spontaneous_polarisation_μC_per_cm2": null, "switching_barrier_upper_bound_meV_per_atom": null, "polar_well_depth_upper_bound_meV_per_atom": null, "ideal_switching_field_upper_bound_MV_per_cm": null, "reference_energy_above_the_crystal_meV_per_atom": 240, "reference_structure": {"space_group": "Pmmn", "origin_choice": 2, "cell": {"a": 6.104, "b": 8.39, "c": 7.119}, "sites": [["Cu", "4e", 0.25, 0.5132, 0.1831], ["Cd", "2a", 0.25, 0.25, 0.6522], ["Si", "2b", 0.25, 0.75, 0.6836], ["Se", "2a", 0.25, 0.25, 0.2941], ["Se", "2b", 0.25, 0.75, 0.3599], ["Se", "4e", 0.25, 0.521, 0.8499]]}}, "ground_state": {"method": "r²SCAN", "program": "dft", "energy_above_hull_meV_per_atom": 0, "magnetic_order": "none"}, "notes_on_the_results": {"notes": ["No polarisation or barrier is given. The reference is a non-polar structure halfway to the reversed crystal, but it has no gap, or one under 0.15 eV, in r²SCAN (whose gaps are usually too narrow). Routes that move the atoms far, as a large turn of a group does, or that shear the cell much, as sliding layers do, aren't tried.", "With no path to it, a reference this high says little of how firmly the crystal is polar, and no depth is given for the polar well."], "on_the_method": {"known_error": "In our tests on eight crystals a second program repeated the reference's energy within about 4 meV per atom, but those references all had sound paths to their crystals, and lay less than 200 meV per atom above them."}}, "run_times": {"this_property": ["r²SCAN relaxation, 2 runs (16 atoms): 22 s (48 k-points, 5 steps) and 81 s (54 k-points, 14 steps) on 16 vCPUs (AMD EPYC).", "r²SCAN single point (16 atoms, 120 k-points): 50 s on 4 vCPUs (AMD EPYC).", "Together these used 31 vCPU-minutes."]}}